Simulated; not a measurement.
{"series": "The ions of AsH₃₋ₙ(NHMe)ₙ, in the gas", "what_changes": "the number of H ligands that NHMe replaces, n", "about": "These values are gathered from the members' own records, and the series may have further members that aren't given here. A pair of members is compared in the methods that have both. The methods disagree on it if two put it in opposite orders, each by more than any stated margin, and it's otherwise too close to tell if one is within that margin. Signs are counted likewise. A percentage is null where the mean size is within the margin. Agreement between methods doesn't show that they're right.", "quantities": [{"quantity": "the vertical ionisation energy, in eV", "methods_and_checks": ["Single points in PySCF, in a triple-zeta basis with diffuse functions (quadruple zeta for CCSD(T)), on ωB97X-D3(BJ) structures, with a shared spin–orbit shift and, unless the value is vertical, zero-point energy. A member may never have been made. The check that follows covers only the members that are marked as within it. On 58 measured vertical ionisation energies of main-group molecules (all closed-shell, and mostly halides, hydrides and organics), ωB97M-V is off by a mean of 0.14 eV (1.3%), which passes the limit of 3% that was set beforehand, as do its trends."], "members": [{"member": "AsH3", "note": "It's within the check.", "ωB97M-V": 10.41, "PBE0-D3(BJ)": 10.4, "r²SCAN-D4": 10.43, "B2GP-PLYP-D3(BJ)": 10.38, "CCSD(T)": 10.41}, {"member": "AsH2(NHMe)", "ωB97M-V": 9.12, "PBE0-D3(BJ)": 9.0, "r²SCAN-D4": 8.92, "B2GP-PLYP-D3(BJ)": 9.14, "CCSD(T)": 9.21}, {"member": "AsH(NHMe)2", "ωB97M-V": 8.59, "PBE0-D3(BJ)": 8.27, "r²SCAN-D4": 8.06, "B2GP-PLYP-D3(BJ)": 8.47, "CCSD(T)": 8.59}, {"member": "As(NHMe)3", "ωB97M-V": 8.18, "PBE0-D3(BJ)": 7.9, "r²SCAN-D4": 7.66, "B2GP-PLYP-D3(BJ)": 8.18, "CCSD(T)": 8.26}], "agreement": {"margin": 0.05, "all methods": {"on_each_member's_sign": {"agree": 4, "disagree": 0}, "on_each_pair's_order": {"agree": 6, "disagree": 0}}, "PBE0-D3(BJ) against ωB97M-V": {"on_each_member's_sign": {"agree": 4, "disagree": 0}, "on_each_pair's_order": {"agree": 6, "disagree": 0}, "mean_difference": -0.182, "mean_absolute_difference_as_percent_of_the_mean_size": 2.0, "mean_absolute_difference_in_changes_between_members_as_percent_of_their_mean_size": 15.1}, "r²SCAN-D4 against ωB97M-V": {"on_each_member's_sign": {"agree": 4, "disagree": 0}, "on_each_pair's_order": {"agree": 6, "disagree": 0}, "mean_difference": -0.307, "mean_absolute_difference_as_percent_of_the_mean_size": 3.5, "mean_absolute_difference_in_changes_between_members_as_percent_of_their_mean_size": 27.3}, "B2GP-PLYP-D3(BJ) against ωB97M-V": {"on_each_member's_sign": {"agree": 4, "disagree": 0}, "on_each_pair's_order": {"agree": 6, "disagree": 0}, "mean_difference": -0.0325, "mean_absolute_difference_as_percent_of_the_mean_size": 0.5, "mean_absolute_difference_in_changes_between_members_as_percent_of_their_mean_size": 6.2}, "CCSD(T) against ωB97M-V": {"on_each_member's_sign": {"agree": 4, "disagree": 0}, "on_each_pair's_order": {"agree": 6, "disagree": 0}, "mean_difference": 0.0425, "mean_absolute_difference_as_percent_of_the_mean_size": 0.5, "mean_absolute_difference_in_changes_between_members_as_percent_of_their_mean_size": 4.8}}}, {"quantity": "the adiabatic ionisation energy, in eV", "methods_and_checks": ["Single points in PySCF, in a triple-zeta basis with diffuse functions (quadruple zeta for CCSD(T)), on ωB97X-D3(BJ) structures, with a shared spin–orbit shift and, unless the value is vertical, zero-point energy. A member may never have been made. Each ion has the lowest form that any start reached. Other isomers weren't searched for, and may lie lower. The check that follows covers only the members that are marked as within it. On 34 measured adiabatic ionisation energies of main-group molecules (mostly small hydrides, halides and alkyls, and none of Ga, In, Sn or Zn), ωB97M-V is off by a mean of 0.16 eV (1.6%), which passes the limit of 3% that was set beforehand, as do its trends."], "members": [{"member": "AsH3", "note": "It's within the check.", "ωB97M-V": 9.71, "PBE0-D3(BJ)": 9.7, "r²SCAN-D4": 9.72, "B2GP-PLYP-D3(BJ)": 9.65, "CCSD(T)": 9.7}, {"member": "AsH2(NHMe)", "ωB97M-V": 8.23, "PBE0-D3(BJ)": 8.07, "r²SCAN-D4": 7.99, "B2GP-PLYP-D3(BJ)": 8.2, "CCSD(T)": 8.3}, {"member": "AsH(NHMe)2", "ωB97M-V": 7.9, "PBE0-D3(BJ)": 7.7, "r²SCAN-D4": 7.59, "B2GP-PLYP-D3(BJ)": 7.87, "CCSD(T)": 7.97}, {"member": "As(NHMe)3", "ωB97M-V": 7.64, "PBE0-D3(BJ)": 7.38, "r²SCAN-D4": 7.26, "B2GP-PLYP-D3(BJ)": 7.52, "CCSD(T)": 7.67}], "agreement": {"margin": 0.05, "all methods": {"on_each_member's_sign": {"agree": 4, "disagree": 0}, "on_each_pair's_order": {"agree": 6, "disagree": 0}}, "PBE0-D3(BJ) against ωB97M-V": {"on_each_member's_sign": {"agree": 4, "disagree": 0}, "on_each_pair's_order": {"agree": 6, "disagree": 0}, "mean_difference": -0.158, "mean_absolute_difference_as_percent_of_the_mean_size": 1.9, "mean_absolute_difference_in_changes_between_members_as_percent_of_their_mean_size": 12.1}, "r²SCAN-D4 against ωB97M-V": {"on_each_member's_sign": {"agree": 4, "disagree": 0}, "on_each_pair's_order": {"agree": 6, "disagree": 0}, "mean_difference": -0.23, "mean_absolute_difference_as_percent_of_the_mean_size": 2.8, "mean_absolute_difference_in_changes_between_members_as_percent_of_their_mean_size": 19.0}, "B2GP-PLYP-D3(BJ) against ωB97M-V": {"on_each_member's_sign": {"agree": 4, "disagree": 0}, "on_each_pair's_order": {"agree": 6, "disagree": 0}, "mean_difference": -0.06, "mean_absolute_difference_as_percent_of_the_mean_size": 0.7, "mean_absolute_difference_in_changes_between_members_as_percent_of_their_mean_size": 4.6}, "CCSD(T) against ωB97M-V": {"on_each_member's_sign": {"agree": 4, "disagree": 0}, "on_each_pair's_order": {"agree": 6, "disagree": 0}, "mean_difference": 0.04, "mean_absolute_difference_as_percent_of_the_mean_size": 0.5, "mean_absolute_difference_in_changes_between_members_as_percent_of_their_mean_size": 4.3}}}, {"quantity": "the peak of the total cross section for ionisation by electrons, in Å²", "methods_and_checks": ["The binary-encounter-Bethe (BEB) model, on PySCF's Hartree–Fock orbitals with its threshold moved to DFT's ionisation energy, or on G₀W₀'s levels from ωB97X-D3(BJ). Both have core potentials beyond Ne. On 13 measured peak cross sections of main-group molecules (etchants, CO2 and halides of Si, Ga, Ge and Sn), BEB on Hartree–Fock's levels is off by a mean of 1.54 Å² (20.6%), and it misses the limits that were set beforehand (20% in values, 50% in their differences, and 85% of those with the right sign). On those 13, BEB on G₀W₀'s levels is off by 22.7%, and misses the limits too. On 7 more (alcohols, oxides of nitrogen and C2H2), which are too few to judge, the two are off by 12.5% and 20.6%, or 16.1% and 19.5% with a rough value for SiMe4."], "members": [{"member": "AsH3", "BEB on Hartree–Fock's levels": 5.26, "BEB on G₀W₀'s levels": 5.48}, {"member": "AsH2(NHMe)", "BEB on Hartree–Fock's levels": 9.95, "BEB on G₀W₀'s levels": 10.6}, {"member": "AsH(NHMe)2", "BEB on Hartree–Fock's levels": 14.4, "BEB on G₀W₀'s levels": 15.9}, {"member": "As(NHMe)3", "BEB on Hartree–Fock's levels": 19.0, "BEB on G₀W₀'s levels": 21.5}], "agreement": {"BEB on G₀W₀'s levels against BEB on Hartree–Fock's levels": {"on_each_member's_sign": {"agree": 4, "disagree": 0}, "on_each_pair's_order": {"agree": 6, "disagree": 0}, "mean_difference": 1.22, "mean_absolute_difference_as_percent_of_the_mean_size": 10.0, "mean_absolute_difference_in_changes_between_members_as_percent_of_their_mean_size": 16.8}}}, {"quantity": "the mean static electronic polarisability, in Å³", "methods_and_checks": ["ωB97M-V without its VV10 term, in PySCF, with all electrons in x2c-TZVPPall and diffuse functions. The polarisability is the electronic part alone, from the dipole in small static fields. The check that follows covers only the members that are marked as within it. On 16 measured polarisabilities (of hydrides, halides, three metallocenes and OsO4), ωB97M-V is off by a mean of 0.31 Å³ (3.6%), which passes the limit of 6% that was set beforehand, as do its trends."], "members": [{"member": "AsH3", "ωB97M-V": 5.28}, {"member": "AsH2(NHMe)", "ωB97M-V": 8.28}, {"member": "AsH(NHMe)2", "ωB97M-V": 11.3}, {"member": "As(NHMe)3", "ωB97M-V": 14.5}]}]}